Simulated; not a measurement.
{"formula": "ZnS", "space_group": "P6_3mc", "property": "vacancy", "of": {"defect": "S vacancy", "site": ["S", "2b", "1/3", "2/3", 0.4375], "charge": 0}, "method": {"name": "r²SCAN supercell, relaxed in a fixed cell", "program": "dft", "known_error": "In 25 pure metals the vacancy's energy was 0.3 eV from the measured one on average and up to 1.1 eV off, and five vacancies other than O's in compounds with a gap were 0.2 to 1.1 eV too low; no alloy or metallic compound was checked, and of magnetic compounds only two oxides, whose O vacancies were 0.3 and 0.9 eV too high."}, "notes": ["It is in a supercell of 72 atoms that repeats every 11.4 Å.", "In the compound the chemical potential of S is at most its element's, and wherever it is lower, the vacancy costs less by as much.", "Only the neutral defect was calculated, though in a crystal with a gap a charged one may cost less.", "An element's sites are numbered in the order in which the structure lists them.", "The remaining notes are on the crystal's structure and ground state.", "The gap in r²SCAN is typically 20 to 30% too narrow, by our tests."], "structure": {"cell": {"a": 3.809, "c": 12.466}, "sites": [["Zn", "2a", 0, 0, 0], ["Zn", "2b", "1/3", "2/3", 0.2499], ["S", "2a", 0, 0, 0.1871], ["S", "2b", "1/3", "2/3", 0.4375]], "relaxed_in": "r²SCAN", "starting_structure": "a measured one from the Crystallography Open Database"}, "values": {"formation_energy_with_its_atom_put_in_its_element_eV": 4.07, "the_same_with_no_atom_moved_eV": 4.61, "element_as": "orthorhombic S₈ (space group Fddd)", "change_of_net_moment_muB": 0.0}, "ground_state": {"method": "r²SCAN", "program": "dft", "energy_above_hull_meV_per_atom": 0, "magnetic_order": "none"}, "notes_on_the_results": {"notes": ["Of the sites that DFT relaxed, the cheapest is S2.", "Relaxing moves the nearest atoms: 4 Zn by between 0.51 Å inwards and 0.45 Å outwards. The distances that shorten by 0.4 Å or more, to under 3.6 Å, are 3 Zn–Zn from 3.81 to 2.92 Å.", "The crystal's gap in r²SCAN is 2.74 eV, and the vacancy leaves no level deep in it, and no free electrons or holes. Its filled levels lie in the valence band or near it, so any electrons that it frees lie that low, which doesn't rule out a deep donor.", "A learned potential (PET-OMat) gave DFT its first guesses. It also pushed the atoms around this vacancy to look for other minima, and found two low ones. One of those led DFT to the form that counts. Such a search can miss a still lower one. Also relaxed: S1 from a pushed guess, 0.01 eV higher (its largest move is Zn's 0.53 Å and its shortest new contact is Zn–Zn at 2.93 Å); S2 from its first guess, 0.09 eV higher (its largest move is Zn's 0.54 Å and its shortest new contact is Zn–Zn at 3.17 Å); S1 from its first guess, 0.09 eV higher (its largest move is Zn's 0.53 Å and its shortest new contact is Zn–Zn at 3.18 Å)."]}, "run_times": {"this_property": ["The learned potential PET-OMat, relaxations of a supercell with a vacancy (71 atoms, 2 defect positions): 47 s on 16 vCPUs (AMD EPYC).", "r²SCAN relaxation in a fixed cell, 9 runs (2×2×2 k-mesh): from 23 s (71 atoms, 5 steps) to 53 s (71 atoms, 6 steps) on 16 vCPUs, summing to 5.1 min.", "r²SCAN single point, 22 runs (71 atoms): from 19 s (2×2×2 k-mesh) to 51 s (3×3×3 k-mesh) on 16 vCPUs (AMD EPYC), summing to 12 min.", "r²SCAN single point, 2 runs (8 atoms): 9 s (72 k-points) and 10 s (243 k-points) on 4 vCPUs (AMD EPYC).", "Together these used 4.7 vCPU-hours.", "Its runs, timed or not, include those on the perfect crystal, but not any shared ones behind its element's energy."]}}